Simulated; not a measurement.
{"formula": "La3AgSiSe7", "space_group": "P6_3", "property": "point defect", "of": {"defect": "interstitial H"}, "method": {"name": "HSE06 supercell at one k-point, with the atoms held where r²SCAN left them after a search in PBEsol, and corrected for its size", "program": "VASP 6.6.1, with our DFT code for the band gap and the permittivities, and pydefect 0.10.1 for the correction", "known_error": "Hydrogen's levels were 0.09 eV from measured ones on average in eight semiconductors."}, "notes": ["Charges from +1 to −1 were calculated, in a supercell of 48 atoms whose images lie 10.9 Å apart. There, at one mean-value k-point, away from Γ, VASP relaxed eleven defect structures with PBEsol, and then, with r²SCAN, the best at each charge that the defect held. A relaxation stops, often at its first step in the second functional, once it is predicted to gain under 4 meV more in the first or 8 meV in the second, and that gain is counted. One that runs out of steps may have up to 50 meV left. The size correction (after Kumagai and Oba) uses a static permittivity of 15.5 to 16.1 by axis.", "Only its likeliest places were calculated, so a lower one may have been missed. Only the nearest neighbours are listed, so longer bonds may be left out.", "The remaining notes are on the crystal's structure and ground state.", "r²SCAN puts Cu's and Ag's filled d levels too high, so such a compound's gap is typically 0.6 to 1.1 eV too narrow, and can close."], "caution": "Some of these results are doubtful; see the notes after them.", "values": {"host_band_gap_eV": 2.36, "stable_charges": [1, -1], "transition_levels": [{"charges": "+1/-1", "above_valence_band_eV": 1.2, "below_conduction_band_eV": 1.15}]}, "structure": {"cell": {"a": 10.9, "c": 6.103}, "sites": [["Ag", "2a", 0, 0, 0], ["La", "6c", 0.1247, 0.3578, 0.4606], ["Si", "2b", "1/3", "2/3", 0.8696], ["Se", "2b", "1/3", "2/3", 0.2381], ["Se", "6c", 0.0916, 0.266, 0.9745], ["Se", "6c", 0.1125, 0.5884, 0.7249]], "relaxed_in": "r²SCAN", "starting_structure": "a measured one from the Crystallography Open Database"}, "ground_state": {"method": "r²SCAN", "program": "our DFT code", "energy_above_hull_meV_per_atom": 0, "magnetic_order": "none"}, "notes_on_the_results": {"notes": ["VASP then ran HSE06 on four of the defect's structures and on the perfect cell, with the atoms held. Those are the states that were stable in r²SCAN or might become so, and the hybrid hasn't tested any other charge. The valence-band top is the perfect cell's highest level, moved by r²SCAN's step from its k-point to the true top, and the gap of 2.4 eV is HSE06's by our DFT code.", "As the Fermi level rises through the gap, the defect's charge goes from +1 to −1. (+1/−1) lies 1.20 eV above the valence-band top and 1.15 eV below the conduction-band bottom. It takes more than one electron at once (negative U), and there the charge 0 lies 0.67 eV higher.", "Counting from the valence-band top, the study from r²SCAN's energies, in the same gap, has (+1/−1) at 1.14 eV.", "At a charge of +1, it has 1 Se at 1.51 Å. At a charge of −1, it has 2 La at 2.20 Å.", "Much of the conduction-band bottom lies on La, whose 4f levels r²SCAN misplaces, so the defect's levels are less sure than usual.", "The remaining notes are on the crystal's structure and ground state.", "Its volume ends 8% larger than in the measured structure from which it began, which is beyond the usual error."]}, "run_times": {"this_property": ["Our DFT code, r²SCAN single point (24 atoms, 36 k-points): 45 s on 4 vCPUs (Intel Xeon).", "Our DFT code, HSE06 single point with band energies (24 atoms, 36 k-points, bands at 2 k-points): 6.8 min on 32 vCPUs (Intel Xeon).", "Our DFT code, r²SCAN single point with band energies (24 atoms, 45 k-points, bands at 4 k-points): 52 s on 4 vCPUs (Intel Xeon).", "Our DFT code, r²SCAN DFPT Γ-point phonons, permittivity and Born charges with their ground state (24 atoms, 45 k-points, further k-points of its own for the field's response): 3.1 min on 16 vCPUs (AMD EPYC).", "pydefect, finite-size charge corrections, 22 runs: 2 to 4 s each on 4 vCPUs (AMD EPYC), summing to 53 s.", "Its runs, timed or not, include those on the perfect crystal, and the semilocal search for the defect's structures."]}}